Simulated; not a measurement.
{"series": "Responses to fields and strains: AlN with n Li on cation sites and 2n Ti on cation sites, in a cell of 48 formula units, stress-free", "what_changes": "the number n", "about": "These values are gathered from the members' own records, and the series may have further members that aren't given here. A pair of members is compared in the methods that have both. The methods disagree on it if two put it in opposite orders, each by more than any stated margin, and it's otherwise too close to tell if one is within that margin. Signs are counted likewise. A percentage is null where the mean size is within the margin. Agreement between methods doesn't show that they're right.", "quantities": [{"quantity": "the wurtzite phase's static permittivity along c", "methods_and_checks": ["DFT, for one domain at 0 K, from structures that the learned potential PET-MAD proposed. Each functional has its own relaxations. Against measurements, the static permittivity of stress-free cells in r²SCAN+rVV10 had errors of −35 to +15% (9 values) in AlN and its alloys."], "members": [{"member": "n = 0 (Al48N48)", "r²SCAN+rVV10": 9.15, "r²SCAN": 9.17, "PBEsol": 9.79, "LDA": 9.53, "HSE06": 9.15}, {"member": "n = 1 (Al45Ti2LiN48)", "r²SCAN+rVV10": 9.9, "r²SCAN": 9.92, "PBEsol": 10.65, "LDA": 10.38, "HSE06": 9.88}, {"member": "n = 2 (Al42Ti4Li2N48)", "r²SCAN+rVV10": 10.51, "r²SCAN": 10.53, "PBEsol": 11.31, "LDA": 11.04, "HSE06": 10.46}, {"member": "n = 4 (Al36Ti8Li4N48)", "r²SCAN+rVV10": 11.62, "r²SCAN": 11.61, "PBEsol": 12.57, "LDA": 12.4, "HSE06": 11.48}], "agreement": {"margin": 0.05, "all methods": {"on_each_member's_sign": {"agree": 4, "disagree": 0}, "on_each_pair's_order": {"agree": 6, "disagree": 0}}, "r²SCAN against r²SCAN+rVV10": {"on_each_member's_sign": {"agree": 4, "disagree": 0}, "on_each_pair's_order": {"agree": 6, "disagree": 0}, "mean_difference": 0.0125, "mean_absolute_difference_as_percent_of_the_mean_size": 0.2, "mean_absolute_difference_in_changes_between_members_as_percent_of_their_mean_size": 1.1}, "PBEsol against r²SCAN+rVV10": {"on_each_member's_sign": {"agree": 4, "disagree": 0}, "on_each_pair's_order": {"agree": 6, "disagree": 0}, "mean_difference": 0.785, "mean_absolute_difference_as_percent_of_the_mean_size": 7.6, "mean_absolute_difference_in_changes_between_members_as_percent_of_their_mean_size": 12.2}, "LDA against r²SCAN+rVV10": {"on_each_member's_sign": {"agree": 4, "disagree": 0}, "on_each_pair's_order": {"agree": 6, "disagree": 0}, "mean_difference": 0.542, "mean_absolute_difference_as_percent_of_the_mean_size": 5.3, "mean_absolute_difference_in_changes_between_members_as_percent_of_their_mean_size": 15.6}, "HSE06 against r²SCAN+rVV10": {"on_each_member's_sign": {"agree": 4, "disagree": 0}, "on_each_pair's_order": {"agree": 6, "disagree": 0}, "mean_difference": -0.0525, "mean_absolute_difference_as_percent_of_the_mean_size": 0.5, "mean_absolute_difference_in_changes_between_members_as_percent_of_their_mean_size": 5.6}}}, {"quantity": "the wurtzite phase's e33, in C/m²", "methods_and_checks": ["DFT, for one domain at 0 K, from structures that the learned potential PET-MAD proposed. Each functional has its own relaxations. Against measurements, the constants e of stress-free cells in r²SCAN+rVV10 had errors of −13 to +24% (14 values) in AlN and its alloys."], "members": [{"member": "n = 0 (Al48N48)", "r²SCAN+rVV10": 1.51, "r²SCAN": 1.46, "PBEsol": 1.59, "LDA": 1.64, "HSE06": 1.53}, {"member": "n = 1 (Al45Ti2LiN48)", "r²SCAN+rVV10": 1.62, "r²SCAN": 1.57, "PBEsol": 1.72, "LDA": 1.79, "HSE06": 1.64}, {"member": "n = 2 (Al42Ti4Li2N48)", "r²SCAN+rVV10": 1.64, "r²SCAN": 1.58, "PBEsol": 1.74, "LDA": 1.82, "HSE06": 1.65}, {"member": "n = 4 (Al36Ti8Li4N48)", "r²SCAN+rVV10": 1.98, "r²SCAN": 1.89, "PBEsol": 2.11, "LDA": 2.27, "HSE06": 1.94}], "agreement": {"margin": 0.015, "all methods": {"on_each_member's_sign": {"agree": 4, "disagree": 0}, "on_each_pair's_order": {"agree": 5, "disagree": 0, "too_close_to_tell": 1}}, "r²SCAN against r²SCAN+rVV10": {"on_each_member's_sign": {"agree": 4, "disagree": 0}, "on_each_pair's_order": {"agree": 5, "disagree": 0, "too_close_to_tell": 1}, "mean_difference": -0.0625, "mean_absolute_difference_as_percent_of_the_mean_size": 3.7, "mean_absolute_difference_in_changes_between_members_as_percent_of_their_mean_size": 9.1}, "PBEsol against r²SCAN+rVV10": {"on_each_member's_sign": {"agree": 4, "disagree": 0}, "on_each_pair's_order": {"agree": 6, "disagree": 0}, "mean_difference": 0.102, "mean_absolute_difference_as_percent_of_the_mean_size": 6.1, "mean_absolute_difference_in_changes_between_members_as_percent_of_their_mean_size": 10.5}, "LDA against r²SCAN+rVV10": {"on_each_member's_sign": {"agree": 4, "disagree": 0}, "on_each_pair's_order": {"agree": 6, "disagree": 0}, "mean_difference": 0.193, "mean_absolute_difference_as_percent_of_the_mean_size": 11.4, "mean_absolute_difference_in_changes_between_members_as_percent_of_their_mean_size": 34.3}, "HSE06 against r²SCAN+rVV10": {"on_each_member's_sign": {"agree": 4, "disagree": 0}, "on_each_pair's_order": {"agree": 5, "disagree": 0, "too_close_to_tell": 1}, "mean_difference": 0.0025, "mean_absolute_difference_as_percent_of_the_mean_size": 1.3, "mean_absolute_difference_in_changes_between_members_as_percent_of_their_mean_size": 13.3}}}, {"quantity": "the wurtzite phase's d33 with its plane clamped, in pm/V", "methods_and_checks": ["DFT, for one domain at 0 K, from structures that the learned potential PET-MAD proposed. Each functional has its own relaxations. Against measurements, the constants d of stress-free cells in r²SCAN+rVV10 had errors of −22 to +28% (9 values) in AlN and its alloys."], "members": [{"member": "n = 0 (Al48N48)", "r²SCAN+rVV10": 3.92, "r²SCAN": 3.81, "PBEsol": 4.48, "LDA": 4.43, "HSE06": 4.02}, {"member": "n = 1 (Al45Ti2LiN48)", "r²SCAN+rVV10": 4.67, "r²SCAN": 4.51, "PBEsol": 5.39, "LDA": 5.39, "HSE06": 4.74}, {"member": "n = 2 (Al42Ti4Li2N48)", "r²SCAN+rVV10": 5.05, "r²SCAN": 4.87, "PBEsol": 5.86, "LDA": 5.9, "HSE06": 5.09}, {"member": "n = 4 (Al36Ti8Li4N48)", "r²SCAN+rVV10": 7.68, "r²SCAN": 7.22, "PBEsol": 9.17, "LDA": 9.7, "HSE06": 7.48}], "agreement": {"margin": 0.05, "all methods": {"on_each_member's_sign": {"agree": 4, "disagree": 0}, "on_each_pair's_order": {"agree": 6, "disagree": 0}}, "r²SCAN against r²SCAN+rVV10": {"on_each_member's_sign": {"agree": 4, "disagree": 0}, "on_each_pair's_order": {"agree": 6, "disagree": 0}, "mean_difference": -0.227, "mean_absolute_difference_as_percent_of_the_mean_size": 4.3, "mean_absolute_difference_in_changes_between_members_as_percent_of_their_mean_size": 9.2}, "PBEsol against r²SCAN+rVV10": {"on_each_member's_sign": {"agree": 4, "disagree": 0}, "on_each_pair's_order": {"agree": 6, "disagree": 0}, "mean_difference": 0.895, "mean_absolute_difference_as_percent_of_the_mean_size": 16.8, "mean_absolute_difference_in_changes_between_members_as_percent_of_their_mean_size": 24.7}, "LDA against r²SCAN+rVV10": {"on_each_member's_sign": {"agree": 4, "disagree": 0}, "on_each_pair's_order": {"agree": 6, "disagree": 0}, "mean_difference": 1.02, "mean_absolute_difference_as_percent_of_the_mean_size": 19.2, "mean_absolute_difference_in_changes_between_members_as_percent_of_their_mean_size": 40.0}, "HSE06 against r²SCAN+rVV10": {"on_each_member's_sign": {"agree": 4, "disagree": 0}, "on_each_pair's_order": {"agree": 6, "disagree": 0}, "mean_difference": 0.0025, "mean_absolute_difference_as_percent_of_the_mean_size": 1.9, "mean_absolute_difference_in_changes_between_members_as_percent_of_their_mean_size": 8.0}}}, {"quantity": "the wurtzite phase's thickness coupling kt², in %", "methods_and_checks": ["DFT, for one domain at 0 K, from structures that the learned potential PET-MAD proposed. Each functional has its own relaxations. Against measurements, the coupling of stress-free cells in r²SCAN+rVV10 had errors of −4 to +94% (7 values) in AlN and its alloys."], "members": [{"member": "n = 0 (Al48N48)", "r²SCAN+rVV10": 6.8, "r²SCAN": 6.4, "PBEsol": 7.6, "LDA": 7.9, "HSE06": 7.1}, {"member": "n = 1 (Al45Ti2LiN48)", "r²SCAN+rVV10": 8.0, "r²SCAN": 7.5, "PBEsol": 8.9, "LDA": 9.5, "HSE06": 8.2}, {"member": "n = 2 (Al42Ti4Li2N48)", "r²SCAN+rVV10": 8.2, "r²SCAN": 7.6, "PBEsol": 9.3, "LDA": 9.9, "HSE06": 8.3}, {"member": "n = 4 (Al36Ti8Li4N48)", "r²SCAN+rVV10": 12.9, "r²SCAN": 11.7, "PBEsol": 14.8, "LDA": 16.7, "HSE06": 12.5}], "agreement": {"margin": 0.15, "all methods": {"on_each_member's_sign": {"agree": 4, "disagree": 0}, "on_each_pair's_order": {"agree": 5, "disagree": 0, "too_close_to_tell": 1}}, "r²SCAN against r²SCAN+rVV10": {"on_each_member's_sign": {"agree": 4, "disagree": 0}, "on_each_pair's_order": {"agree": 5, "disagree": 0, "too_close_to_tell": 1}, "mean_difference": -0.675, "mean_absolute_difference_as_percent_of_the_mean_size": 7.5, "mean_absolute_difference_in_changes_between_members_as_percent_of_their_mean_size": 13.5}, "PBEsol against r²SCAN+rVV10": {"on_each_member's_sign": {"agree": 4, "disagree": 0}, "on_each_pair's_order": {"agree": 6, "disagree": 0}, "mean_difference": 1.18, "mean_absolute_difference_as_percent_of_the_mean_size": 13.1, "mean_absolute_difference_in_changes_between_members_as_percent_of_their_mean_size": 18.9}, "LDA against r²SCAN+rVV10": {"on_each_member's_sign": {"agree": 4, "disagree": 0}, "on_each_pair's_order": {"agree": 6, "disagree": 0}, "mean_difference": 2.03, "mean_absolute_difference_as_percent_of_the_mean_size": 22.6, "mean_absolute_difference_in_changes_between_members_as_percent_of_their_mean_size": 44.9}, "HSE06 against r²SCAN+rVV10": {"on_each_member's_sign": {"agree": 4, "disagree": 0}, "on_each_pair's_order": {"agree": 5, "disagree": 0, "too_close_to_tell": 1}, "mean_difference": 0.05, "mean_absolute_difference_as_percent_of_the_mean_size": 2.8, "mean_absolute_difference_in_changes_between_members_as_percent_of_their_mean_size": 11.9}}}, {"quantity": "the wurtzite phase's C33, in GPa", "methods_and_checks": ["DFT, for one domain at 0 K, from structures that the learned potential PET-MAD proposed. Each functional has its own relaxations. Against measurements, the stiffness of stress-free cells in r²SCAN+rVV10 had errors of −16 to +14% (19 values) in AlN and its alloys."], "members": [{"member": "n = 0 (Al48N48)", "r²SCAN+rVV10": 384.0, "r²SCAN": 384.0, "PBEsol": 354.0, "LDA": 371.0, "HSE06": 381.0}, {"member": "n = 1 (Al45Ti2LiN48)", "r²SCAN+rVV10": 348.0, "r²SCAN": 348.0, "PBEsol": 319.0, "LDA": 333.0, "HSE06": 345.0}, {"member": "n = 2 (Al42Ti4Li2N48)", "r²SCAN+rVV10": 325.0, "r²SCAN": 326.0, "PBEsol": 297.0, "LDA": 309.0, "HSE06": 323.0}, {"member": "n = 4 (Al36Ti8Li4N48)", "r²SCAN+rVV10": 258.0, "r²SCAN": 261.0, "PBEsol": 231.0, "LDA": 234.0, "HSE06": 259.0}], "agreement": {"margin": 1.5, "all methods": {"on_each_member's_sign": {"agree": 4, "disagree": 0}, "on_each_pair's_order": {"agree": 6, "disagree": 0}}, "r²SCAN against r²SCAN+rVV10": {"on_each_member's_sign": {"agree": 4, "disagree": 0}, "on_each_pair's_order": {"agree": 6, "disagree": 0}, "mean_difference": 1.0, "mean_absolute_difference_as_percent_of_the_mean_size": 0.3, "mean_absolute_difference_in_changes_between_members_as_percent_of_their_mean_size": 2.5}, "PBEsol against r²SCAN+rVV10": {"on_each_member's_sign": {"agree": 4, "disagree": 0}, "on_each_pair's_order": {"agree": 6, "disagree": 0}, "mean_difference": -28.5, "mean_absolute_difference_as_percent_of_the_mean_size": 8.7, "mean_absolute_difference_in_changes_between_members_as_percent_of_their_mean_size": 2.5}, "LDA against r²SCAN+rVV10": {"on_each_member's_sign": {"agree": 4, "disagree": 0}, "on_each_pair's_order": {"agree": 6, "disagree": 0}, "mean_difference": -17.0, "mean_absolute_difference_as_percent_of_the_mean_size": 5.2, "mean_absolute_difference_in_changes_between_members_as_percent_of_their_mean_size": 8.5}, "HSE06 against r²SCAN+rVV10": {"on_each_member's_sign": {"agree": 4, "disagree": 0}, "on_each_pair's_order": {"agree": 6, "disagree": 0}, "mean_difference": -1.75, "mean_absolute_difference_as_percent_of_the_mean_size": 0.7, "mean_absolute_difference_in_changes_between_members_as_percent_of_their_mean_size": 3.2}}}]}